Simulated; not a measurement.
{"formula": "Mn2AsP", "space_group": "Pmmn", "property": "magnetocrystalline anisotropy and orbital moments", "method": {"name": "r²SCAN with spin–orbit coupling, in the projected form, by second variation, summed by tetrahedra, without the spins' canting", "program": "dft", "known_error": "On 20 ferromagnetic metals in our tests, given their measured structures and orders, it had the measured easy direction for 16 and the anisotropy constant within a factor of two for 10, but another order can reverse its sign. r²SCAN has no unique form for spins that can tilt. On 60 random magnets with small cells, in the DFT code but with smearing, older PAW data and coarser k-meshes, the spin–orbit part in its multicollinear form, which we trust less, differed from the projected form's by a median of 21%, and had the other sign for 6."}, "notes": ["These values belong to the calculated collinear order, which may well not be the real one, and another order would have others.", "The anisotropy is for 0 K, and includes the dipolar energy. We haven't tested the orbital moments against measurements.", "The remaining notes are on the crystal's structure and ground state.", "r²SCAN can give a metal moments that are too large, or that the real one lacks, and can choose the wrong order.", "r²SCAN's large moments on Mn made several metals' volumes over 5% too large in our tests."], "caution": "The crystal's structure or ground state is in some doubt; see the notes after the results.", "values": {"anisotropy_constant_MJ_per_m3": 0.23, "anisotropy_energy_meV_per_magnetic_atom": 0.046, "easy_axis": "a", "hard_axis": "b", "direction_is_clear_of_the_k_point_error": true, "orbital_moments_μB": {"spins along a": {"Mn": 0.014, "As": 0.009}, "spins along c": {"Mn": 0.019, "As": 0.006}}}, "structure": {"origin_choice": 2, "cell": {"a": 3.604, "b": 5.744, "c": 6.132}, "sites": [["Mn", "4e", 0.25, 0.0005, 0.2217], ["As", "2a", 0.25, 0.25, 0.5826], ["P", "2b", 0.25, 0.75, 0.9082]], "relaxed_in": "r²SCAN", "starting_structure": "a calculated one from the Open Quantum Materials Database"}, "ground_state": {"method": "r²SCAN", "program": "dft", "energy_above_hull_meV_per_atom": 11, "magnetic_order": "antiferromagnetic"}, "notes_on_the_results": {"notes": ["In the calculated order, spins are parallel out to 2.87 Å, and opposed in all of the Mn–Mn pairs at 3.26 Å and in none at 3.60 Å. The real crystal's pattern can be another.", "Spin–orbit coupling is added to the collinear state by second variation. In r²SCAN the spin moments within atomic spheres are Mn ±3.43, As ±0.18 μB.", "The easiest direction is a. Spins along c cost 0.046 meV per magnetic atom more, and along b, the hardest, 0.108. The barrier between the first two is K = 0.235 MJ/m³, to within about 0.037 from the k-points and how they are summed.", "In meV per magnetic atom, the energy along c less that along a is made of −0.073 from spin–orbit coupling in second variation with smearing, +0.015 from removing the smearing and +0.105 from the dipolar fields between the atoms (without a sample's shape). Half the change in each element's spin–orbit energy is Mn −0.062, As −0.013, P −0.003. That splits what two elements cause together equally between them, and would add up to the first part if second order were exact.", "Orbital moments are means over a site's atoms, projected on orthogonalised (Löwdin) atomic orbitals, in second variation, and positive where parallel to the atom's spin.", "The dipolar part is summed over the spin density of the run without spin–orbit coupling. It leaves out each atom's field on itself, taking an atom to be all the points that lie nearest to it. With touching spheres as the atoms, it would be +0.103 meV per magnetic atom, in place of +0.105.", "In its projected form, r²SCAN sees the spin density only along the direction that is being tested, so a tilt of the spins away from that direction has no exchange field. Symmetry lets the spins cant when they lie along some of these directions. The projected form leaves out the energy of that canting, which can exceed the whole anisotropy, and reverse its sign.", "The finest k-mesh has 1,440 points. The directions' energies are summed on it by tetrahedra, which have no smearing but converge more slowly with the k-mesh. The density, the spin and orbital moments and the elements' shares have a Gaussian smearing of 0.1 eV. The PAW data and the cutoff, of 528 eV, are the defaults of the DFT code.", "The remaining notes are on the crystal's structure and ground state.", "The crystal's relaxation moved far from the starting structure.", "The crystal's relaxation began in space group P2_1/m with 8 atoms in the primitive cell, and ended within 0.03 Å of the higher symmetry of space group Pmmn.", "Against the structure on which the magnetic orders were first compared, the lowest one's relaxation strains the crystal by up to 3.3% and shifts atoms by up to 0.07 Å."]}, "run_times": {"this_property": ["r²SCAN single point (16 atoms, 180 k-points, spin-polarised): 28 s on 8 vCPUs (Intel Xeon).", "NumPy and SciPy, dipolar sum over the spin density: 5 s on 8 vCPUs (Intel Xeon).", "r²SCAN single point with force-theorem magnetic anisotropy, continued from the converged state (16 atoms, 180 k-points, 1,440-point k-mesh for the non-self-consistent bands, spin-polarised): 8.6 min on 8 vCPUs (Intel Xeon).", "Together these used 73 vCPU-minutes."]}}